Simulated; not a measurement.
{"series": "Ti(CH3CH(CH3)O)(CH3C(CH3)O)*, on the clean faces of conductors", "what_changes": "the face", "about": "These values are gathered from the members' own records, and the series may have further members that aren't given here. A pair of members is compared in the methods that have both. The methods disagree on it if two put it in opposite orders, each by more than any stated margin, and it's otherwise too close to tell if one is within that margin. Signs are counted likewise. A percentage is null where the mean size is within the margin. Agreement between methods doesn't show that they're right.", "quantities": [{"quantity": "the energy of Ti(solid) + 6 CH4(g) + 2 H2O(g) → Ti(CH3CH(CH3)O)(CH3C(CH3)O)* + 7.5 H2(g), in eV", "methods_and_checks": ["Plane-wave PAW DFT. rev-vdW-DF2 made the structures and vibrations, from starts that learned potentials proposed, and r²SCAN+rVV10, optB88-vdW and RPBE are single points on those structures. optB88-vdW is close kin to rev-vdW-DF2, so their agreement shows little, and RPBE has no dispersion, so it binds large fragments too weakly. A star marks what is adsorbed. Each fragment is alone in its cell on a clean face, where a film that grows is crowded and rough. Energies are electronic, with no zero-point energy unless they say so. Against 9 binding energies of H, O and small molecules on Ru, Rh and Ir, derived from measurements, the mean absolute error was 0.33 eV (29% of the mean size) in rev-vdW-DF2, 0.49 (43%) in r²SCAN+rVV10, 0.33 (29%) in optB88-vdW and 0.29 (25%) in RPBE. In rev-vdW-DF2, all of them were too strong. RPBE's error is mostly that of NH₃ and two alkanes, which it binds too weakly or not at all. In rev-vdW-DF2, 7 differences between them of over 0.2 eV (0.61 on average) were 25% off, and 100% had the right sign. So rev-vdW-DF2 missed our pass mark (0.2 eV and 25%, with differences under 50% off and 85% right in sign). Trends between faces are barely tested. No measured case had a halogen, a precursor or a large ligand, or was on Mo or a compound. In all 26 whole reactions that were checked against tabulated enthalpies (of metal halides, carbonyls and RuO₄), all four methods put the way from the gaseous precursor to the film too far uphill, by a mean 1.6 to 1.9 eV a molecule (47% to 57% of the mean size). Their spread doesn't show this error, and how it's shared among the steps is unknown."], "members": [{"member": "Al₃Ti(110)", "note": "It has a moment in r²SCAN+rVV10 that differs from rev-vdW-DF2's by over 2 μB, so that energy may include the slab's own magnetism. It had the program's warning on its electronic state: unconfirmed state.", "rev-vdW-DF2": 1.33, "r²SCAN+rVV10": 1.61, "optB88-vdW": 1.01, "RPBE": 3.69}, {"member": "C49-TiSi₂(021)", "note": "It moves an atom of the slab by 1.0 Å, so it doesn't simply lie on the face as that was cut.", "rev-vdW-DF2": 0.32, "r²SCAN+rVV10": 0.51, "optB88-vdW": 0.07, "RPBE": 2.86}, {"member": "C54-TiSi₂(111)", "rev-vdW-DF2": 1.38, "r²SCAN+rVV10": 1.81, "optB88-vdW": 1.14, "RPBE": 3.61}, {"member": "C54-TiSi₂(131)", "rev-vdW-DF2": -0.35, "r²SCAN+rVV10": -0.11, "optB88-vdW": -0.65, "RPBE": 2.18}, {"member": "TiN(100)", "rev-vdW-DF2": 1.62, "r²SCAN+rVV10": 1.76, "optB88-vdW": 1.16, "RPBE": 4.64}, {"member": "Ti₅Si₃(0001)", "note": "It has no spin in r²SCAN+rVV10, which would make the slab a stronger magnet. Its energy includes rev-vdW-DF2's change with spin less the clean slab's, of -0.03 eV. It had the program's warning on its electronic state: unconfirmed state.", "rev-vdW-DF2": -0.22, "r²SCAN+rVV10": 0.03, "optB88-vdW": -0.37, "RPBE": 2.77}, {"member": "γ-TiAl(110)", "note": "It has a moment, but r²SCAN+rVV10 would make the whole slab a magnet. So that method ran without spin, and its energy includes rev-vdW-DF2's change with spin, of -0.00 eV. It has a moment in RPBE that differs from rev-vdW-DF2's by over 2 μB, so that energy may include the slab's own magnetism.", "rev-vdW-DF2": 1.2, "r²SCAN+rVV10": 1.49, "optB88-vdW": 0.93, "RPBE": 3.57}], "agreement": {"margin": 0.05, "all methods but RPBE": {"on_each_member's_sign": {"agree": 6, "disagree": 0, "too_close_to_tell": 1}, "on_each_pair's_order": {"agree": 19, "disagree": 0, "too_close_to_tell": 2}}, "all methods": {"on_each_member's_sign": {"agree": 5, "disagree": 2}, "on_each_pair's_order": {"agree": 18, "disagree": 1, "too_close_to_tell": 2}}, "r²SCAN+rVV10 against rev-vdW-DF2": {"on_each_member's_sign": {"agree": 6, "disagree": 0, "too_close_to_tell": 1}, "on_each_pair's_order": {"agree": 19, "disagree": 0, "too_close_to_tell": 2}, "mean_difference": 0.26, "mean_absolute_difference_as_percent_of_the_mean_size": 28.3, "mean_absolute_difference_in_changes_between_members_as_percent_of_their_mean_size": 11.0}, "optB88-vdW against rev-vdW-DF2": {"on_each_member's_sign": {"agree": 7, "disagree": 0}, "on_each_pair's_order": {"agree": 19, "disagree": 0, "too_close_to_tell": 2}, "mean_difference": -0.284, "mean_absolute_difference_as_percent_of_the_mean_size": 31.0, "mean_absolute_difference_in_changes_between_members_as_percent_of_their_mean_size": 11.3}, "RPBE against rev-vdW-DF2": {"on_each_member's_sign": {"agree": 5, "disagree": 2}, "on_each_pair's_order": {"agree": 19, "disagree": 0, "too_close_to_tell": 2}, "mean_difference": 2.58, "mean_absolute_difference_as_percent_of_the_mean_size": 281.0, "mean_absolute_difference_in_changes_between_members_as_percent_of_their_mean_size": 37.5}}}]}